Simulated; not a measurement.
{"formula": "Ca2Rh4PtB4", "space_group": "Fmmm", "property": "orbital make-up of the electronic states", "method": {"name": "r²SCAN, with Löwdin's projections of the states", "program": "our DFT code", "known_error": "In our tests on 61 crystals, our DFT code and VASP agreed within 0.05 eV on a centre and 1 point on a share nine times in ten, but another choice of orbitals often changes a share by 10 to 60% of itself, and typically moves a centre by 0.1 eV, or by 0.3 for an early metal's d and 0.7 for a metal's p."}, "notes": ["Our DFT code projects the states on free atoms' orbitals, made orthogonal by Löwdin's method, and our own script averages over energy, so counts and shares are approximate.", "A shell's centre is the mean energy of the middle 80% of its filled states, over all its element's atoms, and its marks are the means around their 10% and 90% points. Its count includes its share of the bonds, so a formally empty shell has one too.", "Energies are from the Fermi level, and states are counted down to −12 eV, or −17 for B 2p. A shell may have gaps between its marks, so its centre is a mean and needn't be a level. Weight in a distant band can pull a mark far out, and the centre too.", "Densities of states are of both spins, and are converged to about 5%, except beside narrow peaks and in dips. Those at the Fermi level are averaged over about 0.1 eV, so beside a steep edge they take in its tail.", "The rest of the states lies in shells that aren't named, such as most elements' outer s, or in no orbital, as between the atoms. Most metals' empty p shells aren't projected on, so their neighbours' counts and shares take in part of that weight.", "The empty d shell of Ca is projected on for the shares, and not for the counts.", "The d shell of Ca is wide enough to take in part of the neighbours' states, so its weight at the Fermi level can be too high.", "These states are calculated without spin–orbit coupling, which would split Pt 5d."], "structure": {"cell": {"a": 5.496, "b": 9.764, "c": 11.269}, "sites": [["Ca", "8i", 0, 0, 0.3567], ["Rh", "8e", 0.25, 0.25, 0], ["Rh", "8f", 0.25, 0.25, 0.25], ["Pt", "4a", 0, 0, 0], ["B", "16m", 0, 0.1631, 0.1313]], "relaxed_in": "r²SCAN", "starting_structure": "a calculated one, made by putting other elements into a structure from the Materials Project or the Crystallography Open Database and relaxing it with the learned potential PET-OMat"}, "values": {"filled_shells": {"Rh 4d": {"electrons_per_atom": 8.3, "centre_eV": -3.53, "lower_mark_eV": -6.4, "upper_mark_eV": -1.5}, "Pt 5d": {"electrons_per_atom": 8.8, "centre_eV": -4.58, "lower_mark_eV": -7.2, "upper_mark_eV": -2.3}, "B 2p": {"electrons_per_atom": 2.5, "centre_eV": -4.24, "lower_mark_eV": -6.7, "upper_mark_eV": -1.0}}, "states_at_the_fermi_level_per_eV_per_atom": 0.097, "mean_states_per_eV_per_atom_in_ranges_from_the_fermi_level": {"−1.5 to 0 eV": 0.35, "−0.3 to 0 eV": 0.085, "0 to 0.3 eV": 0.12, "0 to 1.5 eV": 0.34}, "shares_at_the_fermi_level_percent": {"Rh 4d": 40, "B 2p": 28, "Pt 5d": 11, "Ca 3d": 10, "the rest": 11}, "states_at_the_fermi_level_per_eV_per_atom_of_its_element": {"Ca 3d": 0.052, "Rh 4d": 0.11, "Pt 5d": 0.12, "B 2p": 0.075}}, "ground_state": {"method": "r²SCAN", "program": "our DFT code", "energy_above_hull_meV_per_atom": 0, "magnetic_order": "none"}, "notes_on_the_results": {"notes": ["Within 1.5 eV of the Fermi level the density of states, per eV and atom and averaged over about 0.1 eV, is highest (0.81) at the lower end of that range. Within 1.5 eV of the Fermi level it is lowest (0.082) at −0.20 eV."]}, "run_times": {"this_property": ["Our DFT code, r²SCAN single point with density of states, 2 runs (11 atoms, 8×8×8 k-mesh, 15×15×15 k-mesh for the density of states): 32 to 33 s each on 16 vCPUs (AMD EPYC).", "Of these, the runs added for the analysis of the shells (methods run: r²SCAN) used 8.5 vCPU-minutes.", "Of these, the runs added for the analysis of the Fermi level (methods run: r²SCAN) used 8.8 vCPU-minutes.", "A calculation may also rest on runs that weren't added for it."]}}